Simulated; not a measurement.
{"formula": "Rb3ClF2", "space_group": "Immm", "property": "relaxed structure and formation energy", "method": {"name": "r²SCAN+rVV10", "program": "dft"}, "notes": ["A learned potential took the relaxation's first steps, and DFT finished it. No distortion of lower symmetry was looked for, except any that an order of spins or orbitals brings, so the crystal may be unstable against one.", "The hull is built from a list of measured and predicted phases of these elements, in the same method. Most of those were relaxed by a learned potential and then loosely by DFT, which in a few left the potential's cell as it was.", "A label such as Rb1 counts that element's sites, in the structure's order.", "The formation energy is relative to bcc Rb, Cl₂ molecules and F₂ molecules.", "Our list of phases has no other structure of this formula, so none was compared.", "The gap of a halide in r²SCAN+rVV10 is typically 25 to 35% too narrow, by our tests."], "values": {"formation_energy_eV_per_atom": -2.668, "energy_above_hull_meV_per_atom": 37, "cohesive_energy_eV_per_atom": 3.6, "band_gap_eV": 5.52, "gap_is_direct": true, "least_direct_gap_eV": 5.52, "density_g_per_cm3": 3.37, "volume_Å3_per_atom": 27.09, "magnetic_order": "none", "dimensions_of_bonding": 3, "is_polar": false, "nearest_neighbours_Å": {"Rb–F": 2.67, "Rb–Cl": 3.42}, "neighbours": {"Rb1": "2 F at 2.67 Å (180° apart) and 4 Cl at 3.44 Å [RbF₂Cl₄ octahedron, angles 75 to 105°]", "Rb2": "4 F (2 at 2.71 and 2 at 2.73 Å) and 2 Cl at 3.42 Å [RbF₄Cl₂ octahedron, angles 76 to 101°]", "Cl": "8 Rb (4 at 3.42 and 4 at 3.44 Å)", "F": "5 Rb (1 at 2.67, 2 at 2.71 and 2 at 2.73 Å)"}, "shortest_distances_of_other_pairs_Å": {"Rb–Rb": 3.84}, "lowest_mixture_of_other_formulas": [{"formula": "RbF", "space_group": "Fm-3m", "share_of_atoms": 0.667, "formation_energy_eV_per_atom": -2.916, "structure_is_from": "the Materials Project"}, {"formula": "RbCl", "space_group": "Pm-3m", "share_of_atoms": 0.333, "formation_energy_eV_per_atom": -2.282, "structure_is_from": "the Materials Project"}], "energy_above_that_mixture_meV_per_atom": 37}, "structure": {"cell": {"a": 4.188, "b": 5.468, "c": 14.194}, "sites": [["Rb", "2a", 0, 0, 0], ["Rb", "4j", 0.5, 0, 0.3099], ["Cl", "2c", 0.5, 0.5, 0], ["F", "4i", 0, 0, 0.1883]], "relaxed_in": "r²SCAN+rVV10", "before_relaxation": {"source": "a calculated one from the Alexandria database", "space_group": "Immm", "cell": {"a": 4.334, "b": 5.6, "c": 14.458}, "sites": [["Rb", "2a", 0, 0, 0], ["Rb", "4j", 0.5, 0, 0.3064], ["Cl", "2c", 0.5, 0.5, 0], ["F", "4i", 0, 0, 0.1883]]}}, "notes_on_the_results": {"notes": ["The RbCl in the mixture lies 5 meV per atom below its usual form, which is in space group Fm-3m (COD 9009736).", "The relaxed crystal is itself among the listed phases, one from Alexandria.", "No moments survive from a start with parallel spins.", "The band gap is direct, at Γ."], "on_the_method": {"known_error": "On compounds with a large volume per atom in our tests, it missed measured formation enthalpies by 0.06 eV per atom and volumes by 1.7% on average. Its competing phases and elements may have used any of our builds. Put on one zero, their energies agreed within 0.13 meV per atom in nine of ten, but about one magnetic run in fifty ended in another state."}}, "run_times": {"relaxation_and_ground_state": ["The learned potential PET-MAD, first guess at the structure, which DFT may not use (6 atoms): 12 s on 4 vCPUs (Intel Xeon).", "r²SCAN+rVV10 single point, 2 runs (6 atoms): 9 s (48 k-points, spin-polarised) and 11 s (240 k-points) on 4 vCPUs (Intel Xeon).", "r²SCAN+rVV10 relaxation (6 atoms, 48 k-points, 5 steps): 9 s on 4 vCPUs (Intel Xeon).", "r²SCAN+rVV10 single point with band energies, 2 runs (6 atoms, 72 k-points): 8 s (bands at 4 k-points) and 11 s (bands at 78 k-points) on 4 vCPUs (Intel Xeon).", "Together these used 4.0 vCPU-minutes."]}}